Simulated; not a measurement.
{"formula": "CaCu5Al7", "space_group": "Imm2", "property": "plasma frequency and Fermi velocity", "method": {"name": "r²SCAN", "program": "The DFT code and BoltzTraP2 26.3.1", "known_error": "In our tests on 28 metals, its plasma frequencies missed the measured ones by 13% in the median and were mostly too high, most of all in the magnets Fe and FeSn, at 1.7 and 2.6 times the measured."}, "notes": ["BoltzTraP2 interpolated the bands from 439 irreducible k-points. The sums over the Fermi surface are at 300 K, without spin–orbit coupling. The plasma frequency is Drude's, unscreened. All electrons are taken to have one mean free path λ, which isn't calculated. Correlations that make electrons heavier are left out."], "values": {"plasma_frequency_eV": 5.14, "rms_fermi_velocity_1e5_m_per_s": 7.95, "resistivity_times_mean_free_path_1e-16_ohm_m2": 15.3, "lowest_plasma_frequency_eV": 4.72, "highest_plasma_frequency_eV": 5.75, "resistivity_times_mean_free_path_along_best_axis_1e-16_ohm_m2": 12.7, "resistivity_times_mean_free_path_along_worst_axis_1e-16_ohm_m2": 17.6}, "structure": {"cell": {"a": 5.082, "b": 8.704, "c": 8.655}, "sites": [["Ca", "2a", 0, 0, 0], ["Cu", "2b", 0, 0.5, 0.274], ["Cu", "8e", 0.2486, 0.2523, 0.7499], ["Al", "2a", 0, 0, 0.3517], ["Al", "2a", 0, 0, 0.6561], ["Al", "2b", 0, 0.5, 0.7303], ["Al", "4d", 0, 0.2882, 0.4946], ["Al", "4d", 0, 0.3484, 0.0099]], "relaxed_in": "r²SCAN", "starting_structure": "a calculated one from the Alexandria database"}, "ground_state": {"method": "r²SCAN", "program": "dft", "energy_above_hull_meV_per_atom": 0, "magnetic_order": "none"}, "notes_on_the_results": {"notes": ["The plasma frequency is 5.75 eV along a, 4.89 along b and 4.72 along c, with a root mean square of 5.14. On their own k-mesh, these sums have 0.24 states per eV and atom at the Fermi level.", "The resistivity times λ is 12.7 × 10⁻¹⁶ Ω m² along a, 16.6 along b and 17.6 along c, with a harmonic mean of 15.3."]}, "run_times": {"this_property": ["r²SCAN single point with band energies, 5 runs (13 atoms, 256 k-points): from 14 s (bands at 72 k-points) to 30 s (bands at 320 k-points) on 16 vCPUs (AMD EPYC), summing to 2.0 min.", "BoltzTraP2, band interpolation and Boltzmann transport, 3 runs (13 atoms, 5 bands): from 7 s (72 irreducible k-points) to 12 s (439 irreducible k-points) on 4 vCPUs (Intel Xeon), summing to 26 s.", "Together these used 33 vCPU-minutes."]}}